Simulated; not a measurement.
{"formula": "CaSi(BO3)2", "space_group": "R-3", "property": "point defect", "of": {"defect": "Li on Ca's site"}, "method": {"name": "r²SCAN supercell at one k-point, searched from several starting structures in PBEsol, corrected for its size, and set against HSE06's band edges", "program": "VASP 6.6.1, with our DFT code for the band edges and the permittivity, and pydefect 0.10.1 for the correction", "known_error": "Twenty-four acceptors' levels were 0.26 eV from measured ones on average, and mostly too deep, and localised holes were up to 0.8 eV too deep; formation energies were 0.5 eV off for Schottky and Frenkel pairs, nearly all in halides, and a like calculation of neutral oxygen vacancies was 0.8 eV off."}, "notes": ["Charges from +1 to −1 were calculated, in a supercell of 110 atoms whose images lie 10.6 Å apart. There, at one mean-value k-point, away from Γ, VASP relaxed eleven defect structures with PBEsol, and then, with r²SCAN, the best at each charge that the defect held. A relaxation stops, often at its first step in the second functional, once it is predicted to gain under 4 meV more in the first or 8 meV in the second, and that gain is counted. One that runs out of steps may have up to 50 meV left. The size correction (after Kumagai and Oba) uses a static permittivity of 7.3 to 9.0 by axis.", "The remaining notes are on the crystal's structure and ground state.", "The gap in r²SCAN is typically 20 to 30% too narrow, by our tests."], "caution": "Some of these results are doubtful; see the notes after them.", "structure": {"cell": {"a": 4.616, "c": 15.314}, "sites": [["Ca", "3a", 0, 0, 0], ["Si", "3b", 0, 0, 0.5], ["B", "6c", 0, 0, 0.2307], ["O", "18f", 0.0102, 0.4048, 0.9016]], "relaxed_in": "r²SCAN", "starting_structure": "a calculated one from the Open Quantum Materials Database"}, "values": {"host_band_gap_eV": 7.85, "stable_charges": [0, -1], "further_charges_may_be_stable": true, "transition_levels": [{"charges": "0/-1", "above_valence_band_eV": 1.81, "below_conduction_band_eV": 6.04, "kind": "hole localised at the defect"}], "formation_energy_with_fermi_level_at_valence_band_top_eV": {"+1": 2.81, "0": 2.12, "-1": 3.93}, "formation_energy_with_fermi_level_in_mid_gap_eV": 0.0, "growth_for_these_energies": {"favours_the_defect": "most", "chemical_potentials_from_elements_at_0_K_eV": {"Li": -3.11, "Ca": -6.24}, "in_equilibrium_with": ["the phases into which the crystal would decompose, in its place", "O₂ gas at 1000 K and 1 bar", "solid CaB₂O₄ from the Materials Project", "solid CaSi₂B₂O₈ from the Materials Project", "solid Ca₂B₆O₁₁ from the Materials Project", "solid LiSiBO₄ from the Materials Project"]}, "unpaired_electrons": {"0": 1, "-1": 0}, "capture_of_a_carrier": {"charge_before": 0, "captures": "electron", "zero_phonon_line_eV": 6.04, "relaxation_energy_eV": 1.52, "mean_phonon_energy_meV": 100, "huang_rhys_factor": 15.2, "classical_barrier_to_nonradiative_capture_eV": 3.35, "emission_peak_if_radiative_eV": 4.52, "emission_width_at_300_K_eV": 0.94}}, "ground_state": {"method": "r²SCAN", "program": "our DFT code", "energy_above_hull_meV_per_atom": 68, "magnetic_order": "none"}, "notes_on_the_results": {"notes": ["Aligned by the mean electrostatic potential, HSE06's valence-band top lies 0.89 eV below r²SCAN's, and its conduction-band bottom 0.22 eV above r²SCAN's, whose gap is 6.74 eV with the supercell's settings. Unless it is said below, a deep level stays put while those edges move, so its depth changes by that edge's shift.", "At the level (0/−1) the hole is localised on a single O (one with 1 B, 1 Li and 1 Si neighbours). Its energy is taken from the orbital that it empties, in the distorted cell with that orbital filled, since r²SCAN would spread it out, and moves with the valence-band top from r²SCAN to HSE06. It isn't known whether the defect can turn positive, since no starting structure put a second hole into the first one's distortion.", "At a charge of −1, it has 6 O at 2.33 to 2.38 Å, where Ca had 6 O at 2.38 Å. At a charge of 0 the defect has the localised hole. 76% of its orbital is on one O, with 10% on another O nearby. The first O's bond to B, of 1.36 Å, lengthens by 0.04 Å, its bond to Si, of 1.77 Å, lengthens by 0.19 Å, and its bond to Li, of 2.35 Å, lengthens by 0.49 Å. The O moves 0.18 Å relative to those neighbours.", "At a charge of +1 it or the atoms near it can rearrange, but the best such structure that was found misses being stable by 0.69 eV where it comes nearest: it has 4 O at 2.02 to 2.27 Å, where Ca had 6 O at 2.38 Å (of which 2 O are now 2.74 to 2.84 Å away), and lies 0.5 Å off the site, and one O atom has moved 0.8 Å off its site.", "These energies put the crystal 68 meV per atom above its competing phases of other formulas, so it is taken as level with them, which narrows the chemical potentials' range or fixes them.", "At a charge of 0 the defect can capture an electron from the conduction-band bottom, which frees 6.04 eV. The atoms then move, by 2.2 amu^½ Å in mass-weighted distance, and give 1.52 eV to phonons, so the emission peaks at 4.52 eV. Of that relaxation, 0.40 eV is the correction for the cell's size, mostly for the ions' polarisation beyond it. The motion and its forces are only those within the cell. By the forces that set off that motion, the phonons' mean energy is 100 meV, and so the Huang–Rhys factor is 15. That makes the band 0.92 eV wide at half its height in the cold, and 0.94 eV at 300 K. The two states' parabolas cross 3.4 eV up, which is the classical barrier to capture without light. Any error in HSE06's gap passes into these energies. Stiff modes rule the phonons' mean energy, so the Huang–Rhys factor is a lower bound. The electron is taken from its band's edge, though by this method it first traps itself in this crystal, by 1.11 eV, which would lower the zero-phonon line by as much. In our tests in GaN, this method's emission peaks were 0.15 to 0.9 eV too low.", "By this method a hole also traps itself in the perfect crystal, by 0.94 eV, so no more than the rest of its depth binds it to the defect.", "O₂ is taken as no richer than at 1000 K and 1 bar, and all else is at 0 K. With the Fermi level less than 3.92 eV below the conduction-band bottom its energy is below zero, so it would form until it had pushed the Fermi level back. No growth is in equilibrium with so unstable a crystal. Its own atoms' chemical potentials are on average 0.07 eV higher than those that are used, and one element's may be many times that, which would shift the formation energies, but not the levels.", "Only the nearest neighbours are listed, so longer bonds may be left out. HSE06 often makes so wide a gap too narrow, by a few tenths of an eV or, in the widest, by over 2 eV, so levels may lie further from one edge or both than is given, and one just inside the true gap may be missed. The edges' error also passes into the formation energies of charged states, and of those with a shallow or localised carrier."]}, "run_times": {"this_property": ["Our DFT code, r²SCAN single point (10 atoms, 100 k-points): 5 s on 4 vCPUs (AMD EPYC).", "Our DFT code, HSE06 single point with band energies (10 atoms, 4×4×4 k-mesh, bands at 2 k-points): 29 s on 16 vCPUs (AMD EPYC).", "Our DFT code, r²SCAN single point with band energies (10 atoms, 200 k-points, bands at 4 k-points): 9 s on 4 vCPUs (AMD EPYC).", "Our DFT code, r²SCAN DFPT Γ-point phonons, permittivity and Born charges with their ground state (10 atoms, 100 k-points, further k-points of its own for the field's response): 13 s on 16 vCPUs (AMD EPYC).", "pydefect, finite-size charge corrections, 15 runs: 2 to 3 s each on 4 vCPUs (AMD EPYC), summing to 43 s.", "Its runs, timed or not, include those on the perfect crystal, and any on an element, but not those behind its hull of competing phases."]}}